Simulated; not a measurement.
{"formula": "BaZn2Ga2", "space_group": "P4/nmm", "property": "plasma frequency and Fermi velocity", "method": {"name": "r²SCAN", "program": "The DFT code and BoltzTraP2 26.3.1", "known_error": "In our tests on 28 metals, its plasma frequencies missed the measured ones by 13% in the median and were mostly too high, most of all in the magnets Fe and FeSn, at 1.7 and 2.6 times the measured."}, "notes": ["BoltzTraP2 interpolated the bands from 1536 irreducible k-points. The sums over the Fermi surface are at 300 K, without spin–orbit coupling. The plasma frequency is Drude's, unscreened. All electrons are taken to have one mean free path λ, which isn't calculated. Correlations that make electrons heavier are left out."], "caution": "The crystal's structure or ground state is in some doubt; see the notes after the results.", "values": {"plasma_frequency_eV": 5.33, "rms_fermi_velocity_1e5_m_per_s": 7.66, "resistivity_times_mean_free_path_1e-16_ohm_m2": 13.7, "lowest_plasma_frequency_eV": 4.58, "highest_plasma_frequency_eV": 5.67, "resistivity_times_mean_free_path_along_best_axis_1e-16_ohm_m2": 11.9, "resistivity_times_mean_free_path_along_worst_axis_1e-16_ohm_m2": 19.9}, "structure": {"origin_choice": 2, "cell": {"a": 4.465, "c": 11.005}, "sites": [["Ba", "2c", 0.25, 0.25, 0.2485], ["Zn", "2a", 0.75, 0.25, 0], ["Zn", "2c", 0.25, 0.25, 0.6291], ["Ga", "2b", 0.75, 0.25, 0.5], ["Ga", "2c", 0.25, 0.25, 0.8747]], "relaxed_in": "r²SCAN", "starting_structure": "a calculated one from the Alexandria database"}, "ground_state": {"method": "r²SCAN", "program": "dft", "energy_above_hull_meV_per_atom": 37, "magnetic_order": "none"}, "notes_on_the_results": {"notes": ["The plasma frequency is 5.67 eV in the ab plane and 4.58 along c, with a root mean square of 5.33. On their own k-mesh, these sums have 0.41 states per eV and atom at the Fermi level.", "The resistivity times λ is 11.9 × 10⁻¹⁶ Ω m² in the ab plane and 19.9 along c, with a harmonic mean of 13.7.", "The remaining notes are on the crystal's structure and ground state.", "Another structure of this formula, one from OQMD in space group I4/mmm, lies 15 meV per atom below the crystal."]}, "run_times": {"this_property": ["r²SCAN single point with band energies (10 atoms, 196 k-points, bands at 50 k-points): 19 s on 4 vCPUs (AMD EPYC).", "r²SCAN single point with band energies, 8 runs (10 atoms, 196 k-points): from 10 s (bands at 243 k-points) to 34 s (bands at 1,536 k-points) on 16 vCPUs (AMD EPYC), summing to 2.1 min.", "BoltzTraP2, band interpolation and Boltzmann transport, 5 runs (10 atoms, 6 bands): from 6 s (50 irreducible k-points) to 23 s (1,536 irreducible k-points) on 4 vCPUs (AMD EPYC), summing to 52 s.", "Together these used 39 vCPU-minutes."]}}